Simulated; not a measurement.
{"formula": "InSb", "space_group": "P4_2/mnm", "property": "a calculation that gave no result", "of": {"calculation": "an absorption spectrum with spin–orbit coupling", "settings": {"gap": "HSE06", "wavelength": 589, "thickness": 500}}, "method": {"name": "an absorption spectrum with spin–orbit coupling, for the crystal as relaxed in r²SCAN+rVV10", "program": "dft"}, "notes": ["The remaining notes are on the crystal's structure and ground state.", "The ground state's two gaps alone don't show whether spin–orbit coupling has inverted the bands.", "With spin–orbit coupling a gap in r²SCAN+rVV10 is usually too narrow, unless the bands are inverted, so it needn't be nearer the real one than the gap without."], "caution": "The crystal's structure or ground state is in some doubt; see the notes after the results.", "structure": {"cell": {"a": 7.958, "c": 4.626}, "sites": [["In", "4f", 0.1761, 0.1761, 0], ["Sb", "4g", 0.1822, 0.8178, 0]], "relaxed_in": "r²SCAN+rVV10", "starting_structure": "a calculated one from the Alexandria database"}, "ground_state": {"method": "r²SCAN+rVV10", "program": "dft", "energy_above_hull_meV_per_atom": 79, "magnetic_order": "none"}, "notes_on_the_results": {"notes": ["With spin–orbit coupling r²SCAN's bands have no gap, against 0.19 eV without it, and a metal's spectrum with the coupling hasn't been set up here.", "The remaining notes are on the crystal's structure and ground state.", "The crystal lies 79 meV per atom above another structure of this formula, a measured one (COD 9008853) in space group F-43m.", "In r²SCAN+rVV10, a gap as narrow as this crystal's is often half the real one, or less."]}, "run_times": {"this_calculation": ["r²SCAN single point, 2 runs (8 atoms): 7 s (45 k-points) and 9 s (128 k-points) on 4 vCPUs (AMD EPYC).", "r²SCAN single point with band energies, 3 runs (8 atoms, 72 k-points): from 8 s (bands at 3 k-points) to 15 s (bands at 54 k-points) on 4 vCPUs (AMD EPYC), summing to 31 s.", "r²SCAN+SOC single point with band energies (8 atoms, 48 k-points, with a search for the band edges over many further k-points): 13 s on 16 vCPUs (AMD EPYC).", "Together these used 6.6 vCPU-minutes."]}}